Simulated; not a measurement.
{"formula": "Y6P2Te3S", "space_group": "C2/m", "property": "Bader charges", "method": {"name": "r²SCAN+rVV10, with Bader's analysis of the density", "program": "our DFT code", "known_error": "In our tests on over 100 crystals, our DFT code's and VASP's mean charges of an element differed by 0.01 e in the median, and by about 0.3 e at most, in perchlorates, where our DFT code's match a calculation with all the electrons."}, "notes": ["A Bader charge is not an oxidation state: in a salt it's usually smaller, and in an alloy it also counts how the atoms share the space.", "Our own script averages the atoms' charges, and gives any maximum of the density on a bond between two like atoms of a non-metal or metalloid to those atoms.", "Electrons between the atoms, as in an electride, count as an atom's unless the density has a maximum there.", "The values leave out spin–orbit coupling."], "structure": {"cell": {"a": 18.321, "b": 4.094, "c": 8.439, "beta": 105.83}, "sites": [["Y", "4i", 0.1589, 0, 0.608], ["Y", "4i", 0.1758, 0, 0.0608], ["Y", "4i", 0.4895, 0, 0.2711], ["P", "4i", 0.3334, 0, 0.1676], ["Te", "2a", 0, 0, 0], ["Te", "4i", 0.3345, 0, 0.6661], ["S", "2c", 0, 0, 0.5]], "relaxed_in": "r²SCAN+rVV10", "starting_structure": "a calculated one from the Alexandria database"}, "values": {"mean_charges_e": {"Y": 1.72, "P": -2.14, "Te": -1.42, "S": -1.75}, "mean_basin_volumes_Å3": {"Y": 16.1, "P": 31.2, "Te": 39.0, "S": 28.5}}, "ground_state": {"method": "r²SCAN+rVV10", "program": "our DFT code", "energy_above_hull_meV_per_atom": 18, "magnetic_order": "none"}, "run_times": {"this_property": ["Our DFT code, r²SCAN+rVV10 single point with Bader charges (12 atoms, 288 k-points): 19 s on 16 vCPUs (AMD EPYC)."]}}